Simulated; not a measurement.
{"series": "On MgF₂(110), GaL₃ hands one L to one Mg atom, and leaves with one of the surface's halogen atoms", "what_changes": "the ligand L", "about": "These values are gathered from the members' own records, and the series may have further members that aren't given here. A pair of members is compared in the methods that have both. The methods disagree on it if two put it in opposite orders, each by more than any stated margin, and it's otherwise too close to tell if one is within that margin. Signs are counted likewise. A percentage is null where the mean size is within the margin. Agreement between methods doesn't show that they're right.", "quantities": [{"quantity": "the largest rise on the whole way from the reactants to the products, any desorption included, in eV", "methods_and_checks": ["A model of a step in thermal atomic layer etching. Materials and reagents are varied systematically, so this pair needn't be a known or workable etch. A star marks what is bound to the surface. Each gas is the one written molecule, though some would condense or form dimers, as those of Al and Ga do strongly. Plane-wave PAW DFT on slabs in the DFT code, with no zero-point terms. A learned potential proposed the structures, r²SCAN+rVV10 converged them, and any other method is a single point on those. This sort missed our check against the temperatures at which chlorosilanes begin to exchange Cl for F on fluoride powders, which tests only an order. Over 14 cases, the path's highest point over the free reagent in r²SCAN+rVV10 put 16 of 22 like pairs (73%) in the measured order, where the mark was 75% and chance gives 50%. No other reagent or sort of surface was tested. Si(CH₃)₄, which doesn't react, lay above SiCl₄ on 5 of the 5 fluorides that have both values, where the mark was 5 of 6. No single step's measured barrier was found. RPBE has no dispersion term, so can put a state that dispersion binds, as it does a large adsorbed molecule, far too high. The methods' agreement is therefore also counted without it. A search with twice the effort and another seed led DFT to a highest saddle or a product over 0.1 eV lower in 8 of 28 repeated cases (by up to 1.19 eV), and to another sort of outcome in 3. On bare oxides alone, it found a lower one in 4 of 7. "], "members": [{"member": "CH₃", "note": "F* + Ga(CH₃)₃ → CH₃* + GaF(CH₃)₂. Ga goes to a bridging F that isn't bonded to that Mg atom. Once the gas had left, the ligand moved to another atom. The path was followed only to where the leaving halogen is still bonded to the surface, so a saddle may follow, and the rise may be larger. No saddle was found on its path. Its own record lists a doubt.", "r²SCAN+rVV10": 2.7, "HSE06-D3(BJ)": 2.62, "rev-vdW-DF2": 2.36, "RPBE": 1.65, "ωB97M-V": 2.64}, {"member": "Cl", "note": "F* + GaCl₃ → Cl* + GaFCl₂. Ga goes to a bridging F that isn't bonded to that Mg atom. Once the gas had left, the ligand moved to another atom. No saddle was found on its path.", "r²SCAN+rVV10": 2.54, "HSE06-D3(BJ)": 2.42, "rev-vdW-DF2": 2.14, "RPBE": 1.1, "ωB97M-V": 2.46}, {"member": "NMe₂", "note": "F* + Ga(NMe₂)₃ → NMe₂* + GaF(NMe₂)₂. NMe₂ is dimethylamide. Ga goes to a bridging F that isn't bonded to that Mg atom. The Ga–F bond is already made at the path's start, and its forming may have a barrier. In r²SCAN+rVV10 this path's own products lie 2.1 eV above the saddle. DFT also followed a path whose top lies 0.27 eV lower. No path was converged up to one of its minima, so a higher saddle may lie there. Its own record lists a doubt.", "r²SCAN+rVV10": 4.05, "HSE06-D3(BJ)": 3.91, "rev-vdW-DF2": 3.6, "RPBE": 2.02, "ωB97M-V": 4.02}], "agreement": {"margin": 0.03, "all methods but RPBE": {"on_each_member's_sign": {"agree": 3, "disagree": 0}, "on_each_pair's_order": {"agree": 3, "disagree": 0}}, "all methods": {"on_each_member's_sign": {"agree": 3, "disagree": 0}, "on_each_pair's_order": {"agree": 3, "disagree": 0}}, "HSE06-D3(BJ) against r²SCAN+rVV10": {"on_each_member's_sign": {"agree": 3, "disagree": 0}, "on_each_pair's_order": {"agree": 3, "disagree": 0}, "mean_difference": -0.113, "mean_absolute_difference_as_percent_of_the_mean_size": 3.7, "mean_absolute_difference_in_changes_between_members_as_percent_of_their_mean_size": 4.0}, "rev-vdW-DF2 against r²SCAN+rVV10": {"on_each_member's_sign": {"agree": 3, "disagree": 0}, "on_each_pair's_order": {"agree": 3, "disagree": 0}, "mean_difference": -0.397, "mean_absolute_difference_as_percent_of_the_mean_size": 12.8, "mean_absolute_difference_in_changes_between_members_as_percent_of_their_mean_size": 7.3}, "ωB97M-V against r²SCAN+rVV10": {"on_each_member's_sign": {"agree": 3, "disagree": 0}, "on_each_pair's_order": {"agree": 3, "disagree": 0}, "mean_difference": -0.0567, "mean_absolute_difference_as_percent_of_the_mean_size": 1.8, "mean_absolute_difference_in_changes_between_members_as_percent_of_their_mean_size": 3.3}, "RPBE against r²SCAN+rVV10": {"on_each_member's_sign": {"agree": 3, "disagree": 0}, "on_each_pair's_order": {"agree": 3, "disagree": 0}, "mean_difference": -1.51, "mean_absolute_difference_as_percent_of_the_mean_size": 48.7, "mean_absolute_difference_in_changes_between_members_as_percent_of_their_mean_size": 64.9}}}, {"quantity": "the adsorption energy, in eV", "methods_and_checks": ["A model of a step in thermal atomic layer etching. Materials and reagents are varied systematically, so this pair needn't be a known or workable etch. A star marks what is bound to the surface. Each gas is the one written molecule, though some would condense or form dimers, as those of Al and Ga do strongly. Plane-wave PAW DFT on slabs in the DFT code, with no zero-point terms. A learned potential proposed the structures, r²SCAN+rVV10 converged them, and any other method is a single point on those. This sort missed our check against the temperatures at which chlorosilanes begin to exchange Cl for F on fluoride powders, which tests only an order. Over 14 cases, the path's highest point over the free reagent in r²SCAN+rVV10 put 16 of 22 like pairs (73%) in the measured order, where the mark was 75% and chance gives 50%. No other reagent or sort of surface was tested. Si(CH₃)₄, which doesn't react, lay above SiCl₄ on 5 of the 5 fluorides that have both values, where the mark was 5 of 6. No single step's measured barrier was found. RPBE has no dispersion term, so can put a state that dispersion binds, as it does a large adsorbed molecule, far too high. The methods' agreement is therefore also counted without it. A search with twice the effort and another seed led DFT to a highest saddle or a product over 0.1 eV lower in 8 of 28 repeated cases (by up to 1.19 eV), and to another sort of outcome in 3. On bare oxides alone, it found a lower one in 4 of 7. "], "members": [{"member": "CH₃", "note": "F* + Ga(CH₃)₃ → CH₃* + GaF(CH₃)₂. The gas is bound as an adduct, by its Ga to the surface's F. Once the gas had left, the ligand moved to another atom. Its own record lists a doubt.", "r²SCAN+rVV10": -1.05, "HSE06-D3(BJ)": -1.01, "rev-vdW-DF2": -0.76, "RPBE": 0.2, "ωB97M-V": -0.99}, {"member": "Cl", "note": "F* + GaCl₃ → Cl* + GaFCl₂. The gas is bound as an adduct, by its Ga to the surface's F. Once the gas had left, the ligand moved to another atom.", "r²SCAN+rVV10": -1.84, "HSE06-D3(BJ)": -1.76, "rev-vdW-DF2": -1.39, "RPBE": -0.25, "ωB97M-V": -1.77}, {"member": "NMe₂", "note": "F* + Ga(NMe₂)₃ → NMe₂* + GaF(NMe₂)₂. NMe₂ is dimethylamide. Its own record lists a doubt.", "r²SCAN+rVV10": -2.29, "HSE06-D3(BJ)": -2.2, "rev-vdW-DF2": -1.87, "RPBE": 0.07, "ωB97M-V": -2.3}], "agreement": {"margin": 0.03, "all methods but RPBE": {"on_each_member's_sign": {"agree": 3, "disagree": 0}, "on_each_pair's_order": {"agree": 3, "disagree": 0}}, "all methods": {"on_each_member's_sign": {"agree": 1, "disagree": 2}, "on_each_pair's_order": {"agree": 2, "disagree": 1}}, "HSE06-D3(BJ) against r²SCAN+rVV10": {"on_each_member's_sign": {"agree": 3, "disagree": 0}, "on_each_pair's_order": {"agree": 3, "disagree": 0}, "mean_difference": 0.07, "mean_absolute_difference_as_percent_of_the_mean_size": 4.1, "mean_absolute_difference_in_changes_between_members_as_percent_of_their_mean_size": 4.0}, "rev-vdW-DF2 against r²SCAN+rVV10": {"on_each_member's_sign": {"agree": 3, "disagree": 0}, "on_each_pair's_order": {"agree": 3, "disagree": 0}, "mean_difference": 0.387, "mean_absolute_difference_as_percent_of_the_mean_size": 22.4, "mean_absolute_difference_in_changes_between_members_as_percent_of_their_mean_size": 12.9}, "ωB97M-V against r²SCAN+rVV10": {"on_each_member's_sign": {"agree": 3, "disagree": 0}, "on_each_pair's_order": {"agree": 3, "disagree": 0}, "mean_difference": 0.04, "mean_absolute_difference_as_percent_of_the_mean_size": 2.7, "mean_absolute_difference_in_changes_between_members_as_percent_of_their_mean_size": 6.5}, "RPBE against r²SCAN+rVV10": {"on_each_member's_sign": {"agree": 1, "disagree": 2}, "on_each_pair's_order": {"agree": 2, "disagree": 1}, "mean_difference": 1.73, "mean_absolute_difference_as_percent_of_the_mean_size": 100.4, "mean_absolute_difference_in_changes_between_members_as_percent_of_their_mean_size": 89.5}}}, {"quantity": "the reaction energy, in eV", "methods_and_checks": ["A model of a step in thermal atomic layer etching. Materials and reagents are varied systematically, so this pair needn't be a known or workable etch. A star marks what is bound to the surface. Each gas is the one written molecule, though some would condense or form dimers, as those of Al and Ga do strongly. Plane-wave PAW DFT on slabs in the DFT code, with no zero-point terms. A learned potential proposed the structures, r²SCAN+rVV10 converged them, and any other method is a single point on those. This sort missed our check against the temperatures at which chlorosilanes begin to exchange Cl for F on fluoride powders, which tests only an order. Over 14 cases, the path's highest point over the free reagent in r²SCAN+rVV10 put 16 of 22 like pairs (73%) in the measured order, where the mark was 75% and chance gives 50%. No other reagent or sort of surface was tested. Si(CH₃)₄, which doesn't react, lay above SiCl₄ on 5 of the 5 fluorides that have both values, where the mark was 5 of 6. No single step's measured barrier was found. RPBE has no dispersion term, so can put a state that dispersion binds, as it does a large adsorbed molecule, far too high. The methods' agreement is therefore also counted without it. A search with twice the effort and another seed led DFT to a highest saddle or a product over 0.1 eV lower in 8 of 28 repeated cases (by up to 1.19 eV), and to another sort of outcome in 3. On bare oxides alone, it found a lower one in 4 of 7. "], "members": [{"member": "CH₃", "note": "F* + Ga(CH₃)₃ → CH₃* + GaF(CH₃)₂. Once the gas had left, the ligand moved to another atom. A first search with the ligand held on the reacting atom put it 0.5 eV higher in r²SCAN+rVV10. Its own record lists a doubt.", "r²SCAN+rVV10": 1.65, "HSE06-D3(BJ)": 1.61, "rev-vdW-DF2": 1.6, "RPBE": 1.65, "ωB97M-V": 1.65}, {"member": "Cl", "note": "F* + GaCl₃ → Cl* + GaFCl₂. Once the gas had left, the ligand moved to another atom. A first search with the ligand held on the reacting atom put it 0.5 eV higher in r²SCAN+rVV10.", "r²SCAN+rVV10": 0.7, "HSE06-D3(BJ)": 0.65, "rev-vdW-DF2": 0.75, "RPBE": 0.85, "ωB97M-V": 0.69}, {"member": "NMe₂", "note": "F* + Ga(NMe₂)₃ → NMe₂* + GaF(NMe₂)₂. NMe₂ is dimethylamide. Its own record lists a doubt.", "r²SCAN+rVV10": 1.76, "HSE06-D3(BJ)": 1.71, "rev-vdW-DF2": 1.74, "RPBE": 2.02, "ωB97M-V": 1.72}], "agreement": {"margin": 0.03, "all methods but RPBE": {"on_each_member's_sign": {"agree": 3, "disagree": 0}, "on_each_pair's_order": {"agree": 3, "disagree": 0}}, "all methods": {"on_each_member's_sign": {"agree": 3, "disagree": 0}, "on_each_pair's_order": {"agree": 3, "disagree": 0}}, "HSE06-D3(BJ) against r²SCAN+rVV10": {"on_each_member's_sign": {"agree": 3, "disagree": 0}, "on_each_pair's_order": {"agree": 3, "disagree": 0}, "mean_difference": -0.0467, "mean_absolute_difference_as_percent_of_the_mean_size": 3.4, "mean_absolute_difference_in_changes_between_members_as_percent_of_their_mean_size": 0.9}, "rev-vdW-DF2 against r²SCAN+rVV10": {"on_each_member's_sign": {"agree": 3, "disagree": 0}, "on_each_pair's_order": {"agree": 3, "disagree": 0}, "mean_difference": -0.00667, "mean_absolute_difference_as_percent_of_the_mean_size": 2.9, "mean_absolute_difference_in_changes_between_members_as_percent_of_their_mean_size": 9.4}, "ωB97M-V against r²SCAN+rVV10": {"on_each_member's_sign": {"agree": 3, "disagree": 0}, "on_each_pair's_order": {"agree": 3, "disagree": 0}, "mean_difference": -0.0167, "mean_absolute_difference_as_percent_of_the_mean_size": 1.2, "mean_absolute_difference_in_changes_between_members_as_percent_of_their_mean_size": 3.8}, "RPBE against r²SCAN+rVV10": {"on_each_member's_sign": {"agree": 3, "disagree": 0}, "on_each_pair's_order": {"agree": 3, "disagree": 0}, "mean_difference": 0.137, "mean_absolute_difference_as_percent_of_the_mean_size": 10.0, "mean_absolute_difference_in_changes_between_members_as_percent_of_their_mean_size": 24.5}}}]}